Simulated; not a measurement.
{"formula": "CaAl2Sb2O7", "space_group": "R32", "property": "dielectric response", "method": {"name": "r²SCAN perturbation theory, at 0 K", "program": "dft", "known_error": "In our tests against measurements, in r²SCAN, electronic permittivities of main-group and closed-shell compounds were typically 4% too high (65 crystals), and static ones under 20 were 4% off (85, mostly measured at room temperature)."}, "notes": ["The indices and the reflectance, at normal incidence, hold well below the gap and above the vibrations, and the polarisability is by Clausius and Mossotti's relation. A single permittivity is a mean over directions, and the single index and the reflectance follow from the mean electronic permittivity. The principal indices are listed lowest first, and the birefringence is their spread.", "Tensors have x along a and y in the plane of a and b, and a Born tensor is that of the atom at its site's listed position, with a row for each direction of the field. An element's sites are numbered in the structure's order.", "The listed frequencies are harmonic, at Γ and transverse, with each degenerate set given once. Stability away from Γ wasn't calculated.", "The static permittivity is for a cell that keeps its shape, so it leaves out any part from a piezoelectric strain.", "The values leave out spin–orbit coupling.", "The remaining notes are on the crystal's structure and ground state.", "The gap in r²SCAN is typically 20 to 30% too narrow, by our tests."], "structure": {"cell": {"a": 5.271, "c": 22.7}, "sites": [["Ca", "3a", 0, 0, 0], ["Al", "6c", 0, 0, 0.4239], ["Sb", "6c", 0, 0, 0.2221], ["O", "3b", 0, 0, 0.5], ["O", "18f", -0.0004, 0.6311, 0.0654]], "relaxed_in": "r²SCAN", "starting_structure": "a calculated one, made by putting other elements into a structure from the Materials Project or the Crystallography Open Database and relaxing it with the learned potential PET-OMat"}, "values": {"static_permittivity": 8.24, "electronic_permittivity": 3.43, "ionic_permittivity": 4.81, "refractive_index": 1.85, "principal_refractive_indices": [1.755, 1.901, 1.901], "birefringence": 0.146, "reflectance_below_the_gap": 0.089, "electronic_polarisability_Å3_per_formula_unit": 19.5, "static_permittivity_tensor": [[9.22, 0, 0], [0, 9.22, 0], [0, 0, 6.3]], "electronic_permittivity_tensor": [[3.61, 0, 0], [0, 3.61, 0], [0, 0, 3.08]], "born_charges_e": [{"site": "Ca", "mean": 2.65, "tensor": [[2.43, 0, 0], [0, 2.43, 0], [0, 0, 3.09]]}, {"site": "Al", "mean": 2.59, "tensor": [[2.82, -0.37, 0], [0.37, 2.82, 0], [0, 0, 2.13]]}, {"site": "Sb", "mean": 2.75, "tensor": [[3.03, -0.05, 0], [0.05, 3.03, 0], [0, 0, 2.2]]}, {"site": "O1", "mean": -2.06, "tensor": [[-1.97, 0, 0], [0, -1.97, 0], [0, 0, -2.22]]}, {"site": "O2", "mean": -1.88, "tensor": [[-2.08, -0.55, 0.3], [-0.69, -1.97, 0.71], [0.01, 0.45, -1.59]]}], "infrared_active_frequencies_cm-1": [55, 115, 178, 208, 222, 235, 253, 271, 361, 387, 552, 558, 571, 711, 713, 725, 965], "permittivity_that_each_adds": [0.24, 0.6, 1.2, 0.19, 0.51, 0.21, 0.09, 0.0, 0.21, 0.22, 0.2, 0.32, 0.26, 0.01, 0.5, 0.0, 0.05], "other_optical_frequencies_cm-1": [131, 285, 438, 682, 734], "highest_polar_longitudinal_frequency_cm-1": 992}, "ground_state": {"method": "r²SCAN", "program": "dft", "energy_above_hull_meV_per_atom": 54, "magnetic_order": "none"}, "notes_on_the_results": {"notes": ["Of the 4.81 that the ions add to the mean permittivity, 1.20 comes from the vibration at 178 cm⁻¹ (kinetic energy 88% Ca), 0.60 from that at 115 cm⁻¹ (72% O and 23% Sb) and 0.51 from that at 222 cm⁻¹ (77% Ca and 12% Sb). The lowest vibration that adds 0.1 or more is at 55 cm⁻¹ (59% Sb and 31% O), and adds 0.24. The polar vibrations' mean frequency, weighted by what each adds and taken over inverse squares, is 160 cm⁻¹.", "The lowest optical vibration's kinetic energy is 59% Sb and 31% O, and the highest one's 81% O and 19% Al."]}, "run_times": {"this_property": ["r²SCAN DFPT Γ-point phonons, permittivity and Born charges with their ground state (12 atoms, 49 k-points, further k-points of its own for the field's response): 37 s on 16 vCPUs (Intel Xeon)."]}}